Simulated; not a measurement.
{"formula": "YPd6As4", "space_group": "P-6m2", "property": "relaxed structure and formation energy", "method": {"name": "r²SCAN", "program": "dft", "known_error": "On compounds other than oxides and halides in our tests, it missed measured formation enthalpies by 0.06 eV per atom and volumes by 1.6% on average. Its competing phases and elements may have used any of our builds. Put on one zero, their energies agreed within 0.13 meV per atom in nine of ten, but about one magnetic run in fifty ended in another state."}, "notes": ["A learned potential took the relaxation's first steps, and DFT finished it. No distortion of lower symmetry was looked for, except any that an order of spins or orbitals brings, so the crystal may be unstable against one.", "The hull is built from a list of measured and predicted phases of these elements, in the same method. Most of those were relaxed by a learned potential and then loosely by DFT, which in a few left the potential's cell as it was.", "In our tests the cohesive energies of 22 transition metals missed by 0.4 eV per atom on average, and a compound carries its elements' errors in proportion.", "The states at the Fermi level are averaged over about 0.1 eV.", "A label such as Pd1 counts that element's sites, in the structure's order.", "The formation energy is relative to hcp Y (ferromagnetic in r²SCAN, unlike the real metal; the moments lower that metal by about 40 meV per Y atom), fcc Pd (ferromagnetic in r²SCAN, unlike the real metal; the moments lower that metal by about 10 meV per Pd atom) and black As (not its usual form).", "Our list of phases has no other structure of this formula, so none was compared."], "values": {"formation_energy_eV_per_atom": -0.593, "energy_above_hull_meV_per_atom": 42, "cohesive_energy_eV_per_atom": 4.25, "band_gap_eV": 0.0, "states_at_fermi_level_per_eV_per_atom": 0.4, "unenhanced_sommerfeld_coefficient_mJ_per_K2_per_mol_of_atoms": 0.94, "density_g_per_cm3": 9.16, "volume_Å3_per_atom": 16.93, "magnetic_order": "none", "dimensions_of_bonding": 3, "is_polar": false, "nearest_neighbours_Å": {"Pd–As": 2.44, "Y–As": 3.09}, "neighbours": {"Y": "6 As at 3.09 Å and 6 Pd at 3.19 Å [YAs₆ trigonal prism]", "Pd1": "5 As (1 at 2.59 and 4 at 2.66 Å) and 6 Pd (2 at 2.89 and 4 at 3.02 Å)", "Pd2": "4 As (2 at 2.44 and 2 at 2.64 Å), 6 Pd (4 at 3.02 and 2 at 3.04 Å) and 2 Y at 3.19 Å [PdAs₄ tetrahedron, angles 97 to 115°]", "As1": "9 Pd (3 at 2.59 and 6 at 2.64 Å)", "As2": "6 Pd (2 at 2.44 and 4 at 2.66 Å) and 2 Y at 3.09 Å"}, "shortest_distances_of_other_pairs_Å": {"Y–Y": 3.95}, "lowest_mixture_of_other_formulas": [{"formula": "Pd7As3", "space_group": "R-3", "share_of_atoms": 0.744, "formation_energy_eV_per_atom": -0.376, "structure_is_by_analogy": true}, {"formula": "YAs", "space_group": "Fm-3m", "share_of_atoms": 0.182, "formation_energy_eV_per_atom": -1.816, "structure_is_from": "the Materials Project"}, {"formula": "PdAs2", "space_group": "Pa-3", "share_of_atoms": 0.074, "formation_energy_eV_per_atom": -0.345, "structure_is_from": "the Materials Project"}], "energy_above_that_mixture_meV_per_atom": 42}, "structure": {"cell": {"a": 7.381, "c": 3.947}, "sites": [["Y", "1a", 0, 0, 0], ["Pd", "3j", 0.5361, 0.4639, 0], ["Pd", "3k", 0.1961, 0.8039, 0.5], ["As", "1c", "1/3", "2/3", 0], ["As", "3k", 0.8144, 0.1856, 0.5]], "relaxed_in": "r²SCAN", "before_relaxation": {"source": "a calculated one from the Alexandria database", "space_group": "P-6m2", "cell": {"a": 7.417, "c": 3.998}, "sites": [["Y", "1a", 0, 0, 0], ["Pd", "3j", 0.5352, 0.4648, 0], ["Pd", "3k", 0.1962, 0.8038, 0.5], ["As", "1c", "1/3", "2/3", 0], ["As", "3k", 0.8129, 0.1871, 0.5]]}}, "notes_on_the_results": {"notes": ["Through its 6 As, Y shares faces with 2 Y, edges with 12 Pd, and corners with 12 Pd. Through its 5 As, Pd1 shares edges with 2 Y and 8 Pd, and corners with 4 Y and 12 Pd (Pd–As–Pd 120 to 133°). Through its 4 As, Pd2 shares edges with 2 Y and 6 Pd, and corners with 14 Pd (Pd–As–Pd 97 to 141°).", "No lower state came from starting with parallel spins."]}, "run_times": {"relaxation_and_ground_state": ["The learned potential PET-MAD, first guess at the structure, which DFT may not use (11 atoms): 15 s on 4 vCPUs (AMD EPYC).", "r²SCAN single point, 5 runs (11 atoms): from 11 s (225 k-points, light settings) to 24 s (637 k-points) on 4 vCPUs, summing to 86 s.", "r²SCAN relaxation (11 atoms, 250 k-points, 6 steps): 12 s on 16 vCPUs (Intel Xeon).", "r²SCAN single point with band energies (11 atoms, 270 k-points, bands at 128 k-points): 13 s on 16 vCPUs (AMD EPYC).", "Together these used 13 vCPU-minutes."]}}